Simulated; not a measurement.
{"formula": "CoP2O6", "space_group": "C2/c", "property": "infrared spectrum", "method": {"name": "r²SCAN+U (U = 2.3 eV on Co), from the harmonic vibrations at Γ and the Born charges, with those charges from Berry phases, and with the electronic permittivity in HSE06", "program": "dft", "known_error": "In our tests of r²SCAN on 200 measured infrared and Raman lines of 41 crystals, half of the frequencies were within 1.6% and nine in ten within 7%, soft ones worst, but no intensity was compared with a measurement; none of those tests was on a magnet."}, "notes": ["In our tests HSE06's electronic permittivity was 5% below the measured one in MnO, and 7 to 25% below PBEsol+U's in four oxides.", "By symmetry, the optical modes are 25Ag + 26Bg, seen in Raman spectra alone; and 27Au + 27Bu, seen in infrared spectra alone.", "Only a few kinds of bond are examined in naming a mode's motion, so it may also stretch others.", "The magnetic order has less symmetry than the atoms, and the modes are averaged over its domains, so any splitting that it causes is left out.", "The lines are at their harmonic, transverse frequencies. Stability away from Γ wasn't calculated. Intensities are areas, averaged over directions and for a mole of the formula as it's written. A relative one has the largest as 100, and is null where symmetry forbids the line. Brackets give the direction of the field that is absorbed. Only the main shares of the kinetic energy are given.", "The remaining notes are on the crystal's structure and ground state.", "In our tests on oxides, the gap in r²SCAN with a U missed measured ones by 0.5 eV on average, and was about as often too wide as too narrow.", "r²SCAN+U can choose the wrong magnetic order, or give one to a crystal that really has none."], "caution": "Some of these results are doubtful; see the notes after them.", "values": {"infrared_active_lines": 54, "strongest_line_cm-1": 996, "its_intensity_km_per_mol": 1339, "total_intensity_km_per_mol": 6555, "highest_polar_longitudinal_frequency_cm-1": 1369, "lines": [{"frequency_cm-1": 66, "symmetry": "Ag", "relative_intensity": null, "raman_active": true, "kinetic_energy": "O 92%", "motion": "bends P₄O₁₂ groups"}, {"frequency_cm-1": 75, "symmetry": "Bg", "relative_intensity": null, "raman_active": true, "kinetic_energy": "O 88%", "motion": "bends P₄O₁₂ groups"}, {"frequency_cm-1": 91, "symmetry": "Ag", "relative_intensity": null, "raman_active": true, "kinetic_energy": "O 74%, P 24%", "motion": "turns P₄O₁₂ groups"}, {"frequency_cm-1": 91, "symmetry": "Bu (⊥ b)", "relative_intensity": 0, "raman_active": false, "kinetic_energy": "O 71%, P 28%"}, {"frequency_cm-1": 95, "symmetry": "Au (∥ b)", "relative_intensity": 0, "raman_active": false, "kinetic_energy": "O 46%, P 28%, Co 25%", "motion": "shifts P₄O₁₂ groups"}, {"frequency_cm-1": 106, "symmetry": "Bg", "relative_intensity": null, "raman_active": true, "kinetic_energy": "O 65%, P 26%", "motion": "turns P₄O₁₂ groups"}, {"frequency_cm-1": 129, "symmetry": "Bg", "relative_intensity": null, "raman_active": true, "kinetic_energy": "O 66%, Co 18%, P 16%", "motion": "turns P₄O₁₂ groups"}, {"frequency_cm-1": 131, "symmetry": "Au (∥ b)", "relative_intensity": 0, "raman_active": false, "kinetic_energy": "O 56%, P 31%", "motion": "shifts P₄O₁₂ groups"}, {"frequency_cm-1": 134, "symmetry": "Au (∥ b)", "relative_intensity": 0, "raman_active": false, "kinetic_energy": "O 64%, Co 24%", "motion": "bends P₄O₁₂ groups"}, {"frequency_cm-1": 136, "symmetry": "Bu (⊥ b)", "relative_intensity": 0, "raman_active": false, "kinetic_energy": "Co 50%, O 40%"}, {"frequency_cm-1": 148, "symmetry": "Bg", "relative_intensity": null, "raman_active": true, "kinetic_energy": "O 42%, Co 39%, P 19%"}, {"frequency_cm-1": 154, "symmetry": "Ag", "relative_intensity": null, "raman_active": true, "kinetic_energy": "O 54%, Co 25%, P 21%", "motion": "turns P₄O₁₂ groups"}, {"frequency_cm-1": 156, "symmetry": "Bu (⊥ b)", "relative_intensity": 0, "raman_active": false, "kinetic_energy": "O 54%, Co 41%"}, {"frequency_cm-1": 166, "symmetry": "Bu (⊥ b)", "relative_intensity": 2, "raman_active": false, "kinetic_energy": "Co 61%, O 32%"}, {"frequency_cm-1": 169, "symmetry": "Au (∥ b)", "relative_intensity": 0, "raman_active": false, "kinetic_energy": "Co 57%, O 37%"}, {"frequency_cm-1": 173, "symmetry": "Bg", "relative_intensity": null, "raman_active": true, "kinetic_energy": "O 46%, Co 39%"}, {"frequency_cm-1": 180, "symmetry": "Ag", "relative_intensity": null, "raman_active": true, "kinetic_energy": "O 53%, Co 29%, P 18%"}, {"frequency_cm-1": 183, "symmetry": "Bg", "relative_intensity": null, "raman_active": true, "kinetic_energy": "O 72%, Co 18%", "motion": "bends P₄O₁₂ groups"}, {"frequency_cm-1": 187, "symmetry": "Bu (⊥ b)", "relative_intensity": 3, "raman_active": false, "kinetic_energy": "Co 48%, O 45%"}, {"frequency_cm-1": 192, "symmetry": "Au (∥ b)", "relative_intensity": 0, "raman_active": false, "kinetic_energy": "O 58%, Co 31%"}, {"frequency_cm-1": 200, "symmetry": "Ag", "relative_intensity": null, "raman_active": true, "kinetic_energy": "O 66%, Co 23%"}, {"frequency_cm-1": 209, "symmetry": "Au (∥ b)", "relative_intensity": 2, "raman_active": false, "kinetic_energy": "O 64%, Co 28%", "motion": "bends P₄O₁₂ groups"}, {"frequency_cm-1": 210, "symmetry": "Bu (⊥ b)", "relative_intensity": 0, "raman_active": false, "kinetic_energy": "O 63%, Co 30%", "motion": "bends P₄O₁₂ groups"}, {"frequency_cm-1": 212, "symmetry": "Bg", "relative_intensity": null, "raman_active": true, "kinetic_energy": "O 62%, Co 27%"}, {"frequency_cm-1": 214, "symmetry": "Ag", "relative_intensity": null, "raman_active": true, "kinetic_energy": "O 66%, P 29%"}, {"frequency_cm-1": 216, "symmetry": "Bu (⊥ b)", "relative_intensity": 6, "raman_active": false, "kinetic_energy": "Co 68%, O 26%"}, {"frequency_cm-1": 227, "symmetry": "Au (∥ b)", "relative_intensity": 0, "raman_active": false, "kinetic_energy": "Co 73%, O 25%"}, {"frequency_cm-1": 227, "symmetry": "Ag", "relative_intensity": null, "raman_active": true, "kinetic_energy": "O 85%, P 15%", "motion": "bends P₄O₁₂ groups"}, {"frequency_cm-1": 235, "symmetry": "Bu (⊥ b)", "relative_intensity": 6, "raman_active": false, "kinetic_energy": "Co 71%, O 28%"}, {"frequency_cm-1": 242, "symmetry": "Bg", "relative_intensity": null, "raman_active": true, "kinetic_energy": "O 62%, Co 24%", "motion": "bends P₄O₁₂ groups"}, {"frequency_cm-1": 243, "symmetry": "Au (∥ b)", "relative_intensity": 4, "raman_active": false, "kinetic_energy": "O 64%, Co 30%", "motion": "bends P₄O₁₂ groups"}, {"frequency_cm-1": 258, "symmetry": "Bu (⊥ b)", "relative_intensity": 6, "raman_active": false, "kinetic_energy": "O 74%, Co 21%", "motion": "bends P₄O₁₂ groups"}, {"frequency_cm-1": 269, "symmetry": "Au (∥ b)", "relative_intensity": 1, "raman_active": false, "kinetic_energy": "O 50%, Co 44%"}, {"frequency_cm-1": 280, "symmetry": "Ag", "relative_intensity": null, "raman_active": true, "kinetic_energy": "O 74%, P 18%", "motion": "bends P₄O₁₂ groups"}, {"frequency_cm-1": 283, "symmetry": "Bg", "relative_intensity": null, "raman_active": true, "kinetic_energy": "O 75%, P 17%", "motion": "bends P₄O₁₂ groups"}, {"frequency_cm-1": 293, "symmetry": "Bu (⊥ b)", "relative_intensity": 0, "raman_active": false, "kinetic_energy": "O 76%, Co 19%", "motion": "bends P₄O₁₂ groups"}, {"frequency_cm-1": 304, "symmetry": "Au (∥ b)", "relative_intensity": 5, "raman_active": false, "kinetic_energy": "O 78%, Co 17%", "motion": "bends P₄O₁₂ groups"}, {"frequency_cm-1": 312, "symmetry": "Bg", "relative_intensity": null, "raman_active": true, "kinetic_energy": "O 86%", "motion": "bends P₄O₁₂ groups"}, {"frequency_cm-1": 321, "symmetry": "Bu (⊥ b)", "relative_intensity": 1, "raman_active": false, "kinetic_energy": "O 93%", "motion": "bends P₄O₁₂ groups"}, {"frequency_cm-1": 327, "symmetry": "Au (∥ b)", "relative_intensity": 1, "raman_active": false, "kinetic_energy": "O 91%", "motion": "bends P₄O₁₂ groups"}, {"frequency_cm-1": 329, "symmetry": "Ag", "relative_intensity": null, "raman_active": true, "kinetic_energy": "O 92%", "motion": "bends P₄O₁₂ groups"}, {"frequency_cm-1": 335, "symmetry": "Au (∥ b)", "relative_intensity": 0, "raman_active": false, "kinetic_energy": "O 90%", "motion": "bends P₄O₁₂ groups"}, {"frequency_cm-1": 340, "symmetry": "Bu (⊥ b)", "relative_intensity": 0, "raman_active": false, "kinetic_energy": "O 89%", "motion": "bends P₄O₁₂ groups"}, {"frequency_cm-1": 343, "symmetry": "Ag", "relative_intensity": null, "raman_active": true, "kinetic_energy": "O 91%", "motion": "bends P₄O₁₂ groups"}, {"frequency_cm-1": 345, "symmetry": "Bg", "relative_intensity": null, "raman_active": true, "kinetic_energy": "O 80%, P 16%", "motion": "bends P₄O₁₂ groups"}, {"frequency_cm-1": 368, "symmetry": "Bu (⊥ b)", "relative_intensity": 2, "raman_active": false, "kinetic_energy": "O 82%", "motion": "bends P₄O₁₂ groups"}, {"frequency_cm-1": 369, "symmetry": "Au (∥ b)", "relative_intensity": 1, "raman_active": false, "kinetic_energy": "O 85%", "motion": "bends P₄O₁₂ groups"}, {"frequency_cm-1": 379, "symmetry": "Bg", "relative_intensity": null, "raman_active": true, "kinetic_energy": "O 78%, P 20%", "motion": "bends P₄O₁₂ groups"}, {"frequency_cm-1": 383, "symmetry": "Ag", "relative_intensity": null, "raman_active": true, "kinetic_energy": "O 79%, P 21%", "motion": "bends P₄O₁₂ groups"}, {"frequency_cm-1": 398, "symmetry": "Ag", "relative_intensity": null, "raman_active": true, "kinetic_energy": "O 72%, P 25%", "motion": "bends P₄O₁₂ groups"}, {"frequency_cm-1": 402, "symmetry": "Bu (⊥ b)", "relative_intensity": 0, "raman_active": false, "kinetic_energy": "O 82%", "motion": "bends P₄O₁₂ groups"}, {"frequency_cm-1": 409, "symmetry": "Au (∥ b)", "relative_intensity": 0, "raman_active": false, "kinetic_energy": "O 88%", "motion": "bends P₄O₁₂ groups"}, {"frequency_cm-1": 409, "symmetry": "Bg", "relative_intensity": null, "raman_active": true, "kinetic_energy": "O 78%, P 20%", "motion": "bends P₄O₁₂ groups"}, {"frequency_cm-1": 430, "symmetry": "Bg", "relative_intensity": null, "raman_active": true, "kinetic_energy": "O 85%", "motion": "bends P₄O₁₂ groups"}, {"frequency_cm-1": 441, "symmetry": "Ag", "relative_intensity": null, "raman_active": true, "kinetic_energy": "O 94%", "motion": "bends P₄O₁₂ groups"}, {"frequency_cm-1": 445, "symmetry": "Ag", "relative_intensity": null, "raman_active": true, "kinetic_energy": "O 56%, P 44%", "motion": "bends P₄O₁₂ groups"}, {"frequency_cm-1": 446, "symmetry": "Bg", "relative_intensity": null, "raman_active": true, "kinetic_energy": "O 58%, P 42%", "motion": "bends P₄O₁₂ groups"}, {"frequency_cm-1": 454, "symmetry": "Bu (⊥ b)", "relative_intensity": 1, "raman_active": false, "kinetic_energy": "O 53%, P 42%", "motion": "bends P₄O₁₂ groups"}, {"frequency_cm-1": 458, "symmetry": "Au (∥ b)", "relative_intensity": 2, "raman_active": false, "kinetic_energy": "O 54%, P 43%", "motion": "bends P₄O₁₂ groups"}, {"frequency_cm-1": 491, "symmetry": "Bu (⊥ b)", "relative_intensity": 22, "raman_active": false, "kinetic_energy": "O 65%, P 34%", "motion": "bends P₄O₁₂ groups"}, {"frequency_cm-1": 494, "symmetry": "Au (∥ b)", "relative_intensity": 28, "raman_active": false, "kinetic_energy": "O 62%, P 36%", "motion": "bends P₄O₁₂ groups"}, {"frequency_cm-1": 501, "symmetry": "Ag", "relative_intensity": null, "raman_active": true, "kinetic_energy": "O 70%, P 29%", "motion": "bends P₄O₁₂ groups"}, {"frequency_cm-1": 516, "symmetry": "Bu (⊥ b)", "relative_intensity": 5, "raman_active": false, "kinetic_energy": "O 82%, P 17%", "motion": "bends P₄O₁₂ groups"}, {"frequency_cm-1": 526, "symmetry": "Au (∥ b)", "relative_intensity": 0, "raman_active": false, "kinetic_energy": "O 93%", "motion": "bends P₄O₁₂ groups"}, {"frequency_cm-1": 530, "symmetry": "Bg", "relative_intensity": null, "raman_active": true, "kinetic_energy": "O 75%, P 24%", "motion": "bends P₄O₁₂ groups"}, {"frequency_cm-1": 539, "symmetry": "Bu (⊥ b)", "relative_intensity": 11, "raman_active": false, "kinetic_energy": "O 74%, P 24%", "motion": "bends P₄O₁₂ groups"}, {"frequency_cm-1": 561, "symmetry": "Au (∥ b)", "relative_intensity": 2, "raman_active": false, "kinetic_energy": "O 67%, P 30%", "motion": "bends P₄O₁₂ groups"}, {"frequency_cm-1": 564, "symmetry": "Ag", "relative_intensity": null, "raman_active": true, "kinetic_energy": "O 79%, P 21%", "motion": "bends P₄O₁₂ groups"}, {"frequency_cm-1": 567, "symmetry": "Bg", "relative_intensity": null, "raman_active": true, "kinetic_energy": "O 82%, P 17%", "motion": "bends P₄O₁₂ groups"}, {"frequency_cm-1": 574, "symmetry": "Au (∥ b)", "relative_intensity": 3, "raman_active": false, "kinetic_energy": "O 70%, P 29%", "motion": "bends P₄O₁₂ groups"}, {"frequency_cm-1": 582, "symmetry": "Bu (⊥ b)", "relative_intensity": 1, "raman_active": false, "kinetic_energy": "O 71%, P 27%", "motion": "bends P₄O₁₂ groups"}, {"frequency_cm-1": 593, "symmetry": "Bg", "relative_intensity": null, "raman_active": true, "kinetic_energy": "O 85%, P 15%", "motion": "bends P₄O₁₂ groups"}, {"frequency_cm-1": 601, "symmetry": "Ag", "relative_intensity": null, "raman_active": true, "kinetic_energy": "O 83%, P 16%", "motion": "bends P₄O₁₂ groups"}, {"frequency_cm-1": 654, "symmetry": "Bg", "relative_intensity": null, "raman_active": true, "kinetic_energy": "O 51%, P 49%", "motion": "stretches P–O symmetrically"}, {"frequency_cm-1": 673, "symmetry": "Ag", "relative_intensity": null, "raman_active": true, "kinetic_energy": "O 53%, P 47%", "motion": "stretches P–O symmetrically"}, {"frequency_cm-1": 704, "symmetry": "Bu (⊥ b)", "relative_intensity": 7, "raman_active": false, "kinetic_energy": "P 63%, O 36%", "motion": "stretches P–O"}, {"frequency_cm-1": 705, "symmetry": "Au (∥ b)", "relative_intensity": 0, "raman_active": false, "kinetic_energy": "P 64%, O 36%", "motion": "stretches P–O"}, {"frequency_cm-1": 727, "symmetry": "Bu (⊥ b)", "relative_intensity": 8, "raman_active": false, "kinetic_energy": "P 52%, O 48%", "motion": "stretches P–O"}, {"frequency_cm-1": 732, "symmetry": "Au (∥ b)", "relative_intensity": 3, "raman_active": false, "kinetic_energy": "O 52%, P 48%", "motion": "stretches P–O"}, {"frequency_cm-1": 780, "symmetry": "Ag", "relative_intensity": null, "raman_active": true, "kinetic_energy": "P 73%, O 27%", "motion": "stretches P–O"}, {"frequency_cm-1": 805, "symmetry": "Bg", "relative_intensity": null, "raman_active": true, "kinetic_energy": "P 73%, O 27%", "motion": "stretches P–O"}, {"frequency_cm-1": 911, "symmetry": "Bg", "relative_intensity": null, "raman_active": true, "kinetic_energy": "O 87%", "motion": "stretches P–O antisymmetrically"}, {"frequency_cm-1": 911, "symmetry": "Ag", "relative_intensity": null, "raman_active": true, "kinetic_energy": "O 87%", "motion": "stretches P–O antisymmetrically"}, {"frequency_cm-1": 996, "symmetry": "Bu (⊥ b)", "relative_intensity": 100, "raman_active": false, "kinetic_energy": "O 78%, P 21%", "motion": "stretches P–O"}, {"frequency_cm-1": 1009, "symmetry": "Au (∥ b)", "relative_intensity": 0, "raman_active": false, "kinetic_energy": "O 74%, P 26%", "motion": "stretches P–O"}, {"frequency_cm-1": 1009, "symmetry": "Bu (⊥ b)", "relative_intensity": 7, "raman_active": false, "kinetic_energy": "O 77%, P 23%", "motion": "stretches P–O"}, {"frequency_cm-1": 1020, "symmetry": "Au (∥ b)", "relative_intensity": 84, "raman_active": false, "kinetic_energy": "O 78%, P 22%", "motion": "stretches P–O"}, {"frequency_cm-1": 1029, "symmetry": "Ag", "relative_intensity": null, "raman_active": true, "kinetic_energy": "O 69%, P 31%", "motion": "stretches P–O"}, {"frequency_cm-1": 1036, "symmetry": "Bg", "relative_intensity": null, "raman_active": true, "kinetic_energy": "O 70%, P 30%", "motion": "stretches P–O"}, {"frequency_cm-1": 1062, "symmetry": "Ag", "relative_intensity": null, "raman_active": true, "kinetic_energy": "O 97%", "motion": "stretches P–O"}, {"frequency_cm-1": 1071, "symmetry": "Bg", "relative_intensity": null, "raman_active": true, "kinetic_energy": "O 93%", "motion": "stretches P–O"}, {"frequency_cm-1": 1083, "symmetry": "Bu (⊥ b)", "relative_intensity": 32, "raman_active": false, "kinetic_energy": "O 78%, P 22%", "motion": "stretches P–O"}, {"frequency_cm-1": 1101, "symmetry": "Au (∥ b)", "relative_intensity": 0, "raman_active": false, "kinetic_energy": "O 78%, P 22%", "motion": "stretches P–O"}, {"frequency_cm-1": 1107, "symmetry": "Bu (⊥ b)", "relative_intensity": 4, "raman_active": false, "kinetic_energy": "O 77%, P 23%", "motion": "stretches P–O"}, {"frequency_cm-1": 1109, "symmetry": "Au (∥ b)", "relative_intensity": 1, "raman_active": false, "kinetic_energy": "O 77%, P 22%", "motion": "stretches P–O"}, {"frequency_cm-1": 1129, "symmetry": "Bg", "relative_intensity": null, "raman_active": true, "kinetic_energy": "O 69%, P 31%", "motion": "stretches P–O"}, {"frequency_cm-1": 1149, "symmetry": "Ag", "relative_intensity": null, "raman_active": true, "kinetic_energy": "O 67%, P 33%", "motion": "stretches P–O"}, {"frequency_cm-1": 1269, "symmetry": "Ag", "relative_intensity": null, "raman_active": true, "kinetic_energy": "O 61%, P 39%", "motion": "stretches P–O"}, {"frequency_cm-1": 1273, "symmetry": "Bg", "relative_intensity": null, "raman_active": true, "kinetic_energy": "O 60%, P 40%", "motion": "stretches P–O antisymmetrically"}, {"frequency_cm-1": 1274, "symmetry": "Bu (⊥ b)", "relative_intensity": 2, "raman_active": false, "kinetic_energy": "O 61%, P 39%", "motion": "stretches P–O antisymmetrically"}, {"frequency_cm-1": 1275, "symmetry": "Au (∥ b)", "relative_intensity": 7, "raman_active": false, "kinetic_energy": "O 60%, P 40%", "motion": "stretches P–O antisymmetrically"}, {"frequency_cm-1": 1283, "symmetry": "Bu (⊥ b)", "relative_intensity": 81, "raman_active": false, "kinetic_energy": "O 59%, P 41%", "motion": "stretches P–O antisymmetrically"}, {"frequency_cm-1": 1305, "symmetry": "Ag", "relative_intensity": null, "raman_active": true, "kinetic_energy": "O 60%, P 40%", "motion": "stretches P–O"}, {"frequency_cm-1": 1324, "symmetry": "Au (∥ b)", "relative_intensity": 30, "raman_active": false, "kinetic_energy": "O 60%, P 39%", "motion": "stretches P–O antisymmetrically"}, {"frequency_cm-1": 1330, "symmetry": "Bg", "relative_intensity": null, "raman_active": true, "kinetic_energy": "O 59%, P 41%", "motion": "stretches P–O antisymmetrically"}]}, "structure": {"cell": {"a": 11.808, "b": 8.31, "c": 9.961, "beta": 118.6}, "sites": [["Co", "4c", 0.25, 0.25, 0], ["Co", "4e", 0, 0.5527, 0.25], ["P", "8f", 0.009, 0.2372, 0.4764], ["P", "8f", 0.1964, 0.0077, 0.6957], ["O", "8f", 0.0348, 0.3795, 0.408], ["O", "8f", 0.0477, 0.2574, 0.917], ["O", "8f", 0.0793, 0.113, 0.1558], ["O", "8f", 0.1406, 0.1387, 0.5622], ["O", "8f", 0.201, 0.4197, 0.8239], ["O", "8f", 0.2329, 0.0791, 0.846]], "relaxed_in": "r²SCAN+U (U = 2.3 eV on Co)", "starting_structure": "a measured one from the Crystallography Open Database"}, "ground_state": {"method": "r²SCAN+U", "program": "dft", "energy_above_hull_meV_per_atom": 0, "magnetic_order": "ferrimagnetic", "kind_of_order_is_decided_in_this_method": false}, "notes_on_the_results": {"notes": ["The second strongest line, at 1020 cm⁻¹, is 84% as strong as the strongest, so a small error could make them change places.", "The Born charges, as means over directions and each element's atoms, are 2.43 for Co, 3.67 for P and −1.63 for O. A line's dipole needn't follow from the mean Born charges, since their principal values run from −3.27 to −0.94 for O.", "The remaining notes are on the crystal's structure and ground state.", "The magnetic order is undecided, since the lowest states are too close to rank with confidence."]}, "run_times": {"this_property": ["r²SCAN+U finite-difference Γ-point phonons with their ground state (36 atoms, 30 k-points, spin-polarised): 3.3 h on 16 vCPUs (AMD EPYC).", "r²SCAN+U single point with Berry-phase polarisation, 109 runs (36 atoms, 4×4×4 k-mesh, spin-polarised): 3.4 to 9.2 min each on 16 vCPUs, summing to 9.0 h.", "HSE06 single point (36 atoms, 9 k-points, spin-polarised): 9.3 min on 16 vCPUs (AMD EPYC).", "HSE06 DFPT permittivity and Born charges with their ground state (36 atoms, 9 k-points, spin-polarised): 38 min on 32 vCPUs (AMD EPYC).", "Together these used 220 vCPU-hours."]}}